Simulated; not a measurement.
{"formula": "YHf2Ir2", "space_group": "I4/mmm", "property": "plasma frequency and Fermi velocity", "method": {"name": "r²SCAN", "program": "The DFT code and BoltzTraP2 26.3.1", "known_error": "In our tests on 28 metals, its plasma frequencies missed the measured ones by 13% in the median and were mostly too high, most of all in the magnets Fe and FeSn, at 1.7 and 2.6 times the measured."}, "notes": ["BoltzTraP2 interpolated the bands from 444 irreducible k-points. The sums over the Fermi surface are at 300 K, without spin–orbit coupling. The plasma frequency is Drude's, unscreened. All electrons are taken to have one mean free path λ, which isn't calculated. Correlations that make electrons heavier are left out."], "values": {"plasma_frequency_eV": 3.26, "rms_fermi_velocity_1e5_m_per_s": 3.48, "resistivity_times_mean_free_path_1e-16_ohm_m2": 17.2, "lowest_plasma_frequency_eV": 3.15, "highest_plasma_frequency_eV": 3.47, "resistivity_times_mean_free_path_along_best_axis_1e-16_ohm_m2": 15.5, "resistivity_times_mean_free_path_along_worst_axis_1e-16_ohm_m2": 18.2}, "structure": {"cell": {"a": 4.448, "c": 10.943}, "sites": [["Y", "2a", 0, 0, 0], ["Hf", "4d", 0, 0.5, 0.25], ["Ir", "4e", 0, 0, 0.3845]], "relaxed_in": "r²SCAN", "starting_structure": "a calculated one from the Alexandria database"}, "ground_state": {"method": "r²SCAN", "program": "dft", "energy_above_hull_meV_per_atom": 38, "magnetic_order": "none"}, "notes_on_the_results": {"notes": ["The plasma frequency is 3.15 eV in the ab plane and 3.47 along c, with a root mean square of 3.26. On their own k-mesh, these sums have 0.73 states per eV and atom at the Fermi level.", "The resistivity times λ is 18.2 × 10⁻¹⁶ Ω m² in the ab plane and 15.5 along c, with a harmonic mean of 17.2."]}, "run_times": {"this_property": ["r²SCAN single point with band energies, 4 runs (5 atoms, 400 k-points): from 14 s (bands at 89 k-points) to 26 s (bands at 320 k-points) on 4 vCPUs (AMD EPYC), summing to 81 s.", "r²SCAN single point with band energies (5 atoms, 400 k-points, bands at 444 k-points): 9 s on 16 vCPUs (AMD EPYC).", "BoltzTraP2, band interpolation and Boltzmann transport, 3 runs (5 atoms, 4 bands): from 5 s (180 irreducible k-points) to 6 s (444 irreducible k-points) on 4 vCPUs (AMD EPYC), summing to 17 s.", "Together these used 8.9 vCPU-minutes."]}}